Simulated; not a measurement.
{"material": "amorphous SiO₂/largely crystalline HfO₂ with an oxide layer of 75% Sr and 25% Sc", "family": "dipole layers between amorphous silica and largely crystalline hafnia", "design": {"dopant": "Sc", "codopant": "Sr", "share": 75}, "added_cations_1e14_per_cm2": {"Sc": 1.81, "Sr": 5.44}, "method": "Learned potentials made this structure. NEP89 quenched the two films, and PET-MAD relaxed them, and then, with every mass set to 25 u, melted the middle of the stack at 5000 K, held it at 3200 K for 4.5 ps, cooled it to 1400 K in 9 ps and then to 100 K, and relaxed it. r²SCAN at 500 eV (PAW, Γ point, dipole correction) then relaxed it for up to 12 steps, towards 0.12 eV/Å. Atoms tagged 0 stayed where the potentials put them, and those tagged 2 moved as one body. The undoped stacks' and crystalline oxides' values were calculated beforehand in the DFT code, with the same PAW files. A threshold shift is the vacuum step of a blank, which is the same stack with a layer of HfO₂, less this stack's.", "check_against_measurements": "This method missed its check: for six elements, differences between mean shifts were 0.32 V off, where 0.25 was allowed and predicting no change gives 0.44. That supports a large change's direction, and not its size. The other quantities are unchecked. Measured with Sc alone, in other stacks: −0.05 V for a whole film of its oxide, with fixed charge taken out (Adachi et al., ECS Transactions 11(4), 157, 2007). Measured with Sr alone, in other stacks: the most negative of five caps of unknown dose (Kirsch et al., Applied Physics Letters, 2008), whose shifts were 0.25 to 0.6 V in size (Sivasubramani et al., VLSI Symposium 2007).", "limits": "There is no silicon channel, gate metal or fixed charge, and the layer was put at the interface by hand. The potentials have no explicit long-range electrostatics. PET-MAD's energies favour large dipoles more than r²SCAN's do, so it probably exaggerates differences between layers. The slab's free faces can set its gap. The melt's height is fixed by an assumed volume for each oxide, which the added thickness mostly repeats.", "note": "This is one small glass. Its step scatters from glass to glass by 0.6 to 1.2 V, depending on the layer, so only the mean of many is a prediction. A state's shares are as the DFT code divides it among the atoms, and another division would give other shares.", "zero_of_the_shifts": "The blank only adds HfO₂ to HfO₂, which should shift nothing, yet its vacuum step lies 0.26 ± 0.05 V from that of the stack with no layer, for an unknown cause. So the zero of these shifts is unsure by about that much, and those from the blank were mostly more negative than the measured ones.", "threshold_shift_of_all_cells_V": {"mean": -0.955, "standard_error": 0.077, "cells": 127, "mean_from_the_stack_with_no_layer": -0.691}, "r2SCAN": {"vacuum_step_hafnia_less_silica_eV": -2.105, "slab_gap_eV": 2.699, "highest_filled_state_shares": {"Si": 0.05, "O": 0.94, "Hf": 0.0, "Sr": 0.01, "Sc": 0.0}, "lowest_empty_state_shares": {"Si": 0.0, "O": 0.42, "Hf": 0.55, "Sr": 0.02, "Sc": 0.0}, "threshold_shift_V": 0.7, "largest_force_left_eV_per_angstrom": 0.102, "dopants": {"Sc": {"effective_coordination_number": 5.13, "oxygen_bond_angstrom": 2.099, "share_of_its_oxygens_on_Si": 0.0, "share_of_its_oxygens_on_Hf": 0.8}, "Sr": {"effective_coordination_number": 5.38, "oxygen_bond_angstrom": 2.547, "share_of_its_oxygens_on_Si": 0.56, "share_of_its_oxygens_on_Hf": 0.52}}, "Si_O_Si_bridges": 43, "oxygens_on_one_Si": 10, "O_O_bonds": 0}, "structure_from_the_learned_potentials": {"cell_angstrom": [10.5, 10.5, 29.0], "elements": "Si O Si O O Si Si O Si O O O O Si O Si O O O O Si O Si O O Si Si Si O O O O Si O O Si O O O Si O O O Si O Si O O O O O O O Si Si O O O O O O O Si Si Si O Si O O Si O O O Hf O O O Hf Hf O Hf O O O O O O O O O O Hf O O O Hf O O O Hf O O O O O Hf O O O Hf O Hf O Hf Hf O Hf O O O O O Hf Hf O Hf Hf O O O Hf O Hf Hf O O Hf O O O Hf O Hf Hf O Sr Sr Sc O Sr O O Sr Sc O O Sr O Sr O O", "tags": "00001100011011111111101000011110101011010100110101001100111000000000110012211121221212212221111111212211222122122122121112221111221221122122211111111111111111111", "positions_angstrom": [[4.75, 7.036, 8.759], [2.42, 5.132, 6.013], [0.911, 1.338, 6.278], [9.968, 1.146, 5.509], [10.336, 9.558, 11.93], [7.099, 5.449, 9.353], [4.015, 5.354, 6.391], [6.361, 6.863, 8.969], [9.177, 10.267, 5.942], [10.018, 8.042, 9.679], [3.657, 9.62, 11.53], [8.077, 5.046, 8.111], [2.134, 3.183, 13.44], [4.337, 0.527, 11.133], [5.975, 8.262, 14.914], [9.572, 8.205, 11.238], [2.146, 3.786, 10.784], [10.123, 1.466, 15.462], [4.522, 0.742, 9.546], [2.016, 8.651, 9.853], [1.396, 4.613, 9.543], [4.184, 5.686, 8.0], [3.05, 8.174, 11.035], [8.884, 2.545, 8.224], [4.571, 6.675, 5.602], [6.017, 2.934, 6.366], [1.333, 4.062, 6.606], [6.962, 1.512, 11.615], [2.687, 7.512, 12.437], [7.725, 1.653, 16.771], [3.379, 1.669, 11.801], [9.097, 10.41, 7.582], [9.55, 5.352, 11.273], [2.568, 8.235, 5.622], [5.73, 0.423, 11.973], [8.727, 3.839, 7.25], [0.684, 1.632, 11.905], [6.968, 1.371, 9.953], [7.56, 3.459, 6.161], [8.534, 1.508, 15.293], [10.188, 4.301, 6.613], [6.435, 2.792, 12.407], [1.618, 2.688, 5.772], [0.97, 7.788, 8.974], [1.52, 6.228, 9.226], [9.953, 0.614, 11.534], [4.386, 8.223, 7.698], [8.151, 5.782, 10.615], [6.209, 0.022, 7.618], [9.829, 0.647, 9.944], [0.701, 8.116, 7.44], [10.209, 9.089, 5.421], [10.368, 4.543, 10.129], [2.018, 2.59, 11.934], [6.171, 10.5, 5.988], [0.667, 1.459, 7.878], [8.092, 8.285, 11.752], [6.048, 4.499, 10.017], [4.164, 7.283, 10.245], [5.818, 1.536, 5.526], [7.659, 10.104, 5.412], [1.819, 3.884, 8.128], [4.148, 8.184, 6.076], [5.887, 1.155, 8.727], [1.2, 8.951, 6.136], [4.926, 4.071, 5.973], [9.696, 1.158, 8.468], [5.078, 9.391, 5.486], [10.214, 6.742, 11.896], [9.046, 4.336, 14.165], [1.77, 10.483, 6.148], [5.759, 2.565, 7.936], [9.951, 8.213, 19.085], [4.403, 2.564, 23.164], [0.403, 9.568, 21.576], [6.571, 4.132, 19.574], [5.135, 0.589, 15.7], [5.497, 9.414, 19.41], [7.069, 7.814, 22.061], [8.284, 8.398, 16.418], [4.405, 6.063, 23.163], [3.26, 0.815, 23.586], [10.049, 0.454, 18.808], [5.702, 7.813, 23.533], [9.262, 5.884, 18.436], [0.405, 6.066, 21.575], [5.653, 9.567, 21.577], [8.184, 2.984, 14.646], [0.45, 4.314, 23.53], [8.179, 2.564, 21.772], [8.181, 6.065, 21.77], [2.794, 4.346, 17.891], [4.264, 5.801, 17.58], [2.218, 9.618, 17.812], [4.246, 2.62, 17.677], [5.458, 5.967, 19.293], [9.078, 2.844, 18.95], [1.704, 0.912, 19.997], [8.509, 4.315, 23.583], [0.44, 6.275, 19.399], [5.65, 2.566, 21.577], [3.261, 7.816, 23.585], [3.37, 7.445, 15.682], [1.757, 7.795, 19.969], [0.4, 2.564, 21.573], [9.654, 2.564, 23.16], [3.258, 4.315, 23.588], [4.377, 7.733, 19.416], [5.7, 4.314, 23.533], [9.657, 9.564, 23.164], [6.823, 1.069, 19.968], [9.654, 6.064, 23.161], [0.453, 0.816, 23.532], [8.229, 1.05, 18.587], [1.818, 4.315, 22.06], [2.931, 9.566, 21.773], [3.714, 0.6, 17.189], [5.653, 6.064, 21.576], [4.872, 5.217, 14.329], [6.908, 7.715, 19.902], [4.418, 0.636, 19.241], [8.511, 0.817, 23.588], [4.405, 9.565, 23.162], [7.068, 0.815, 22.062], [4.018, 4.331, 19.662], [0.948, 9.59, 19.373], [8.2, 7.642, 18.215], [7.192, 9.71, 18.217], [2.928, 2.566, 21.775], [2.932, 6.064, 21.773], [5.126, 2.653, 19.554], [5.701, 0.816, 23.535], [1.817, 0.814, 22.058], [1.294, 2.654, 15.463], [10.479, 4.27, 14.923], [8.18, 9.565, 21.78], [1.82, 7.815, 22.059], [1.316, 2.77, 17.603], [8.511, 7.812, 23.587], [0.452, 7.816, 23.532], [7.067, 4.315, 22.059], [1.306, 4.317, 19.782], [6.591, 9.7, 16.127], [0.46, 2.441, 19.389], [8.132, 5.587, 14.587], [2.267, 5.719, 14.08], [4.651, 2.72, 14.373], [5.178, 6.489, 15.743], [1.698, 6.131, 17.861], [6.274, 5.146, 12.256], [6.667, 6.326, 17.622], [7.846, 0.144, 14.761], [3.769, 9.235, 14.072], [3.129, 7.707, 17.683], [4.812, 9.262, 17.398], [2.593, 1.119, 15.564], [8.469, 8.018, 14.066], [8.496, 1.088, 12.094], [8.041, 4.303, 17.217], [9.27, 4.353, 12.531], [2.679, 4.097, 15.902]]}, "structure_after_r2SCAN": {"cell_angstrom": [10.5, 10.5, 29.0], "elements": "Si O Si O O Si Si O Si O O O O Si O Si O O O O Si O Si O O Si Si Si O O O O Si O O Si O O O Si O O O Si O Si O O O O O O O Si Si O O O O O O O Si Si Si O Si O O Si O O O Hf O O O Hf Hf O Hf O O O O O O O O O O Hf O O O Hf O O O Hf O O O O O Hf O O O Hf O Hf O Hf Hf O Hf O O O O O Hf Hf O Hf Hf O O O Hf O Hf Hf O O Hf O O O Hf O Hf Hf O Sr Sr Sc O Sr O O Sr Sc O O Sr O Sr O O", "tags": "00001100011011111111101000011110101011010100110101001100111000000000110012211121221212212221111111212211222122122122121112221111221221122122211111111111111111111", "positions_angstrom": [[4.75, 7.036, 8.759], [2.42, 5.132, 6.013], [0.911, 1.338, 6.278], [9.968, 1.146, 5.509], [10.235, 9.556, 11.92], [7.067, 5.43, 9.322], [4.015, 5.354, 6.391], [6.361, 6.863, 8.969], [9.177, 10.267, 5.942], [10.005, 8.025, 9.631], [3.647, 9.661, 11.488], [8.077, 5.046, 8.111], [2.053, 3.24, 13.352], [4.319, 0.572, 11.106], [5.916, 8.326, 14.719], [9.484, 8.238, 11.146], [2.08, 3.806, 10.75], [10.084, 1.489, 15.277], [4.507, 0.767, 9.523], [1.996, 8.702, 9.822], [1.385, 4.649, 9.503], [4.184, 5.686, 8.0], [3.033, 8.221, 10.99], [8.884, 2.545, 8.224], [4.571, 6.675, 5.602], [6.017, 2.934, 6.366], [1.333, 4.062, 6.606], [6.94, 1.573, 11.582], [2.613, 7.571, 12.376], [7.678, 1.717, 16.549], [3.344, 1.71, 11.763], [9.097, 10.41, 7.582], [9.526, 5.377, 11.204], [2.568, 8.235, 5.622], [5.697, 0.504, 11.969], [8.727, 3.839, 7.25], [0.663, 1.608, 11.873], [6.971, 1.369, 9.938], [7.56, 3.459, 6.161], [8.494, 1.548, 15.084], [10.188, 4.301, 6.613], [6.419, 2.881, 12.324], [1.618, 2.688, 5.772], [0.97, 7.788, 8.974], [1.577, 6.26, 9.23], [9.905, 0.621, 11.517], [4.386, 8.223, 7.698], [8.086, 5.741, 10.616], [6.209, 0.022, 7.618], [9.803, 0.62, 9.933], [0.701, 8.116, 7.44], [10.209, 9.089, 5.421], [10.336, 4.642, 10.009], [1.961, 2.601, 11.871], [6.171, 10.5, 5.988], [0.667, 1.459, 7.878], [7.976, 8.358, 11.54], [5.982, 4.491, 9.94], [4.156, 7.31, 10.24], [5.818, 1.536, 5.526], [7.659, 10.104, 5.412], [1.819, 3.884, 8.128], [4.148, 8.184, 6.076], [5.887, 1.155, 8.727], [1.2, 8.951, 6.136], [4.926, 4.071, 5.973], [9.696, 1.158, 8.468], [5.078, 9.391, 5.486], [10.096, 6.792, 11.863], [9.02, 4.358, 14.007], [1.77, 10.483, 6.148], [5.759, 2.565, 7.936], [9.96, 8.28, 18.822], [4.419, 2.646, 22.906], [0.419, 9.65, 21.318], [6.589, 4.225, 19.33], [5.109, 0.664, 15.514], [5.506, 9.488, 19.167], [7.085, 7.896, 21.804], [8.271, 8.454, 16.18], [4.422, 6.145, 22.905], [3.276, 0.897, 23.328], [10.028, 0.528, 18.63], [5.718, 7.895, 23.276], [9.252, 5.956, 18.186], [0.421, 6.148, 21.318], [5.669, 9.649, 21.32], [8.144, 3.019, 14.454], [0.466, 4.396, 23.273], [8.195, 2.646, 21.515], [8.197, 6.147, 21.513], [2.774, 4.41, 17.696], [4.236, 5.876, 17.397], [2.208, 9.7, 17.579], [4.25, 2.704, 17.445], [5.46, 6.044, 19.065], [9.074, 2.918, 18.675], [1.715, 0.984, 19.749], [8.525, 4.397, 23.326], [0.425, 6.354, 19.142], [5.666, 2.648, 21.319], [3.277, 7.897, 23.327], [3.319, 7.514, 15.524], [1.767, 7.872, 19.702], [0.416, 2.645, 21.315], [9.671, 2.645, 22.903], [3.275, 4.397, 23.331], [4.387, 7.81, 19.214], [5.717, 4.395, 23.276], [9.673, 9.646, 22.906], [6.841, 1.144, 19.725], [9.67, 6.145, 22.903], [0.469, 0.898, 23.275], [8.225, 1.125, 18.34], [1.834, 4.397, 21.802], [2.947, 9.647, 21.516], [3.697, 0.689, 16.99], [5.669, 6.146, 21.318], [4.797, 5.277, 14.211], [6.925, 7.799, 19.662], [4.433, 0.717, 19.026], [8.527, 0.898, 23.33], [4.421, 9.647, 22.905], [7.084, 0.897, 21.805], [4.028, 4.396, 19.459], [0.944, 9.671, 19.13], [8.2, 7.716, 17.972], [7.199, 9.775, 17.98], [2.944, 2.647, 21.517], [2.948, 6.146, 21.516], [5.141, 2.739, 19.307], [5.717, 0.898, 23.277], [1.834, 0.896, 21.801], [1.256, 2.692, 15.304], [10.379, 4.309, 14.903], [8.196, 9.647, 21.522], [1.836, 7.896, 21.802], [1.349, 2.771, 17.417], [8.527, 7.894, 23.33], [0.468, 7.898, 23.274], [7.083, 4.396, 21.802], [1.309, 4.388, 19.535], [6.558, 9.756, 15.911], [0.436, 2.504, 19.162], [8.052, 5.6, 14.326], [2.219, 5.794, 13.989], [4.613, 2.766, 14.202], [5.143, 6.57, 15.58], [1.67, 6.192, 17.615], [6.145, 5.242, 12.157], [6.646, 6.414, 17.378], [7.797, 0.194, 14.556], [3.646, 9.351, 14.005], [3.095, 7.776, 17.513], [4.791, 9.332, 17.19], [2.566, 1.156, 15.361], [8.351, 8.022, 13.852], [8.475, 1.166, 12.07], [8.031, 4.377, 16.976], [9.425, 4.308, 12.422], [2.639, 4.146, 15.732]]}, "run_times": ["melt and quench of 2 cells with the learned potential PET-MAD, 64 runs (161 atoms): 1,983 to 5,101 s each on 4 vCPUs (AMD EPYC, Intel Xeon).", "r²SCAN relaxation, 127 runs (161 atoms): 94 to 748 s each on 16 vCPUs (AMD EPYC, Intel Xeon).", "HSE06 single point, 4 runs (161 atoms): 388 to 964 s each on 16 vCPUs (AMD EPYC, Intel Xeon)."]}